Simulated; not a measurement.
{"material": "amorphous Sc₂O₃", "defect": "interstitial Cu", "method": "These results are calculated by density functional theory, in the hybrid HSE06 unless a key names another functional. The film is modelled by 6 periodic cells, with no surface, which were chosen from 11 for a low energy and a wide gap. First the learned potential PET-MAD-S 1.6 quenched them from the melt at about 300 K/ps, with springs to keep hot anions from pairing. r²SCAN then aged each by keeping whichever of over 100 local disturbances lowered it, and r²SCAN+rVV10 relaxed it to zero stress. Plain r²SCAN then relaxed its atoms once more. Each site is a random hollow of a cell. The film only relaxes about the defect, and isn't melted or annealed with it, so an impurity that was there during growth may be bonded otherwise. The search can move the defect by a bond or more, and to another place at each charge. Our plane-wave PAW DFT code relaxed each charge at fixed volume and spin, first in r²SCAN (500 eV) from distorted starts and from the neighbouring charges' structures, and then in HSE06 (450 eV) from the best of those, at Γ. Spin–orbit coupling and zero-point motion are left out. Charged cells have Kumagai and Oba's correction, and vertical levels that of Gake et al., both in our own code, with the film's dielectric constants from perturbation theory in r²SCAN, at Γ in one to three of its cells.", "known_error": "In our tests, mostly on vacancies, H and main-group guests in oxides and nitrides, a site's thermodynamic level in HSE06 moved by 0.05 eV in VASP at the same structures (root mean square), by 0.2 in a cell four times as large, and by 0.2 with 60% more starts, which moved a mean of six sites by 0.1. Most hardly moved, and a few by 1 eV or more. Those starts moved HSE06's vertical levels by 0.4 eV, and formation energies in both HSE06 and r²SCAN by 0.2, apart from two sites in Si₃N₄. Where we compared them, HSE06's gaps of such cells lay from about 1.5 eV under measured ones (SiO₂ and AlN) to about 1 over (Nb₂O₅), so whether a level near an edge is in a real film's gap isn't settled.", "check_against_measurements": "In HSE06, eleven vertical levels in amorphous oxides were 0.9 eV from measured absorption, photoemission and detrapping energies (root mean square), which misses our bar of 0.6, though an absorption also has the attraction that these leave out. The error in a change was 1.2 eV, against 2.1 for predicting none. HSE06's thermodynamic levels in two silicate glasses failed against redox potentials in melts: under 80% of pairs were in order, and changes were worse than predicting none. A melt compensates each charge and these cells don't, and the errors follow the defect's charge, by about 1 eV for each unit.", "definitions": "A level is the Fermi level at which two relaxed charges are equal in energy, whatever barrier lies between them. A vertical level keeps the atoms of its first charge, and has no attraction between electron and hole. Each method's edges are its own highest filled and lowest empty levels of the same cell with nothing added. They can be tail states, and they and the film's own traps can lie on the miscoordinated atoms that a fast quench leaves. U is the level at which a charge gains an electron less that at which it loses one. It is given only at sites where every carrier is on or beside the defect, and the spin on the Cu changes in both steps with no bond between anions made or broken, so its mean needn't be the difference of the mean levels. A carrier counts as spread if under about half of it lies in a sphere of 15 atoms' volume. So small a cell can't hold a shallow, hydrogen-like state. A state with no unpaired electron is spin-restricted. Each method has its own state of each charge, which is the lowest that it found, except that one with a spread carrier has to be 0.7 eV lower to count, and one with a carrier trapped elsewhere 0.5 eV. Charges that weren't tried can be lower, as the film itself can trap further carriers. A bond is any contact within 0.45 Å of the covalent radii's sum that no third atom bridges at over 80°. Formation energies have the Fermi level at the method's own valence edge, and exchange atoms with fcc Cu. They leave out what the glass itself gained, where undoing the defect shows a gain. If the Cu held all the change, its formal valence would be the charge. An atom's spin or share is that in its Voronoi cell.", "charges_tried": ["+3", "+2", "+1", "0", "−1"], "site": "4 of 6", "place_angstrom": [3.74, 8.49, 8.06], "the_host_cells_atoms_by_number_of_bonds_in_r2scan": {"O": {"3": 13, "4": 43, "5": 7}, "Sc": {"5": 8, "6": 32, "7": 2}}, "structure_before_relaxing_made_from_the_r2scan_host": {"lattice_angstrom": [[11.027, -0.122, -0.189], [-0.12, 10.62, 0.17], [-0.19, 0.171, 10.776]], "positions_angstrom": {"O1": [2.89, 3.08, 10.77], "O2": [1.71, 7.63, 6.31], "O3": [9.1, 9.19, 2.52], "O4": [2.95, 7.36, 9.34], "O5": [10.65, 0.15, 7.75], "O6": [8.34, 1.77, 1.38], "O7": [5.42, 10.42, 2.35], "O8": [5.38, 1.63, 0.07], "O9": [8.6, 3.64, 9.01], "O10": [4.48, 5.34, 0.27], "O11": [9.45, 4.36, 0.92], "O12": [4.14, 10.11, 10.25], "O13": [6.62, 3.95, 1.01], "O14": [6.63, 7.41, 5.62], "O15": [5.94, 8.07, 9.3], "O16": [0.76, 5.6, 4.47], "O17": [7.19, 2.51, 3.78], "O18": [2.58, 1.16, 2.16], "O19": [5.64, 10.41, 7.6], "O20": [5.43, 2.51, 8.28], "O21": [4.78, 2.36, 5.37], "O22": [0.58, 3.05, 1.67], "O23": [3.97, 7.84, 4.57], "O24": [7.42, 6.65, 0.58], "O25": [2.36, 10.09, 7.26], "O26": [10.72, 2.45, 6.21], "O27": [9.4, 1.03, 9.89], "O28": [2.3, 2.55, 6.88], "O29": [0.96, 5.65, 10.34], "O30": [1.84, 0.39, 9.85], "O31": [2.12, 5.39, 2.17], "O32": [0.4, 8.61, 9.09], "O33": [4.26, 7.55, 1.46], "O34": [9.73, 8.74, -0.01], "O35": [9.16, 7.34, 4.22], "O36": [3.1, 5.13, 5.84], "O37": [6.96, 10.06, 10.73], "O38": [10.52, 9.24, 5.62], "O39": [3.54, 4.68, 8.58], "O40": [1.35, 8.22, 3.77], "O41": [11.09, 0.06, 1.25], "O42": [9.83, 6.76, 6.66], "O43": [10.41, 6.72, 1.72], "O44": [6.25, 4.98, 9.05], "O45": [6.51, 7.95, 2.59], "O46": [0.88, 5.03, 7.56], "O47": [1.72, 0.42, 4.64], "O48": [4.54, 7.12, 7.3], "O49": [4.6, 2.7, 2.71], "O50": [0.0, 3.03, 9.31], "O51": [5.93, 4.58, 6.08], "O52": [9.88, 0.93, 3.95], "O53": [4.34, 10.42, 4.97], "O54": [9.8, 3.81, 3.63], "O55": [8.12, 8.81, 7.96], "O56": [1.45, 8.19, 0.75], "O57": [7.37, 5.39, 3.35], "O58": [1.94, 3.0, 3.96], "O59": [8.65, 4.44, 6.41], "O60": [4.61, 5.44, 3.57], "O61": [9.11, 6.43, 9.35], "O62": [7.87, 1.87, 6.7], "O63": [7.07, 10.08, 5.03], "Sc64": [2.46, 9.35, 9.08], "Sc65": [-0.14, 10.44, 10.15], "Sc66": [5.54, 8.98, 0.95], "Sc67": [8.99, 9.73, 4.45], "Sc68": [4.95, 6.31, 5.55], "Sc69": [5.68, 6.03, 1.89], "Sc70": [2.48, 6.34, 7.51], "Sc71": [3.37, 0.88, 0.34], "Sc72": [5.64, 3.76, 4.16], "Sc73": [2.7, 3.39, 2.0], "Sc74": [1.22, 3.93, 5.71], "Sc75": [6.25, 1.68, 1.88], "Sc76": [0.05, 4.94, 2.54], "Sc77": [2.6, 6.38, 3.9], "Sc78": [10.13, 2.63, 0.06], "Sc79": [8.93, -0.09, 0.85], "Sc80": [6.15, 0.87, 5.85], "Sc81": [5.58, 9.08, 4.0], "Sc82": [7.86, 8.22, 9.87], "Sc83": [9.63, 1.86, 7.99], "Sc84": [1.66, 4.04, 9.36], "Sc85": [8.2, 3.71, 2.39], "Sc86": [0.03, 7.37, 5.23], "Sc87": [7.08, 3.67, 7.59], "Sc88": [2.77, 6.6, 0.54], "Sc89": [10.04, 8.7, 7.46], "Sc90": [0.25, 8.77, 2.19], "Sc91": [6.23, 8.53, 7.34], "Sc92": [-0.27, 7.25, 10.59], "Sc93": [9.09, 2.5, 4.99], "Sc94": [2.58, 9.24, 5.36], "Sc95": [3.46, 1.41, 4.06], "Sc96": [4.05, 3.46, 6.97], "Sc97": [4.89, 3.71, 10.18], "Sc98": [5.78, 0.57, 9.27], "Sc99": [9.92, 5.15, 7.85], "Sc100": [8.43, 7.24, 2.36], "Sc101": [8.11, 6.07, 5.29], "Sc102": [7.8, 5.11, 10.37], "Sc103": [4.82, 6.47, 9.22], "Sc104": [1.11, 0.87, 6.58], "Sc105": [0.62, 1.41, 3.02], "Cu106": [3.74, 8.49, 8.06]}}, "gap_in_hse06_ev": 5.51, "gap_in_r2scan_ev": 4.25, "levels": [{"charges": "+3/+2", "above_valence_edge_in_hse06_ev": 0.62, "below_conduction_edge_in_hse06_ev": 4.9, "above_valence_edge_in_r2scan_ev": 0.35}, {"charges": "+2/+1", "above_valence_edge_in_hse06_ev": 2.18, "below_conduction_edge_in_hse06_ev": 3.34, "above_valence_edge_in_r2scan_ev": 1.38}, {"charges": "+1/0", "above_valence_edge_in_hse06_ev": 4.69, "below_conduction_edge_in_hse06_ev": 0.83, "above_valence_edge_in_r2scan_ev": 3.85}, {"charges": "0/−1", "above_valence_edge_in_hse06_ev": 4.14, "below_conduction_edge_in_hse06_ev": 1.37, "above_valence_edge_in_r2scan_ev": 3.29}, {"charges": "+1/−1", "above_valence_edge_in_hse06_ev": 4.42, "below_conduction_edge_in_hse06_ev": 1.1, "above_valence_edge_in_r2scan_ev": 3.57}], "vertical_levels": [{"from_charge": "+3", "to_charge": "+2", "above_valence_edge_in_hse06_ev": 1.87, "below_conduction_edge_in_hse06_ev": 3.65}, {"from_charge": "+2", "to_charge": "+3", "above_valence_edge_in_hse06_ev": -0.56, "below_conduction_edge_in_hse06_ev": 6.08, "notes_on_hse06": ["Here it lies within the valence band."]}, {"from_charge": "+2", "to_charge": "+1", "above_valence_edge_in_hse06_ev": 3.69, "below_conduction_edge_in_hse06_ev": 1.82}, {"from_charge": "+1", "to_charge": "+2", "above_valence_edge_in_hse06_ev": 0.89, "below_conduction_edge_in_hse06_ev": 4.62}, {"from_charge": "0", "to_charge": "+1", "above_valence_edge_in_hse06_ev": 3.13, "below_conduction_edge_in_hse06_ev": 2.39}, {"from_charge": "0", "to_charge": "−1", "above_valence_edge_in_hse06_ev": 5.24, "below_conduction_edge_in_hse06_ev": 0.28}, {"from_charge": "−1", "to_charge": "0", "above_valence_edge_in_hse06_ev": 2.96, "below_conduction_edge_in_hse06_ev": 2.55}], "u_by_charge_in_hse06_ev": {"+2": 1.56, "+1": 2.51, "0": -0.54}, "states_in_hse06": [{"charge": "+3", "unpaired_electrons": 0, "carriers": "on or beside the defect", "lowest_of_the_charges_tried_at_fermi_levels": "below 0.62 eV", "formation_energy_in_r2scan_ev": -3.28, "correction_included_in_hse06_ev": 1.31, "bonds_of_the_added_Cu": "O at 1.81, O at 1.82, O at 1.82, O at 1.94 Å", "other_minima": [{"uncorrected_energy_over_this_in_hse06_ev": -0.03, "unpaired_electrons": 2, "carriers": "some trapped elsewhere in the film"}, {"uncorrected_energy_over_this_in_hse06_ev": 0.12, "unpaired_electrons": 2}], "unpaired_electrons_tried_in_either_method": [0, 2], "starts": {"HSE06": 4, "r²SCAN": 24}, "largest_force_ev_per_angstrom": 0.018, "relaxed_positions_of_atoms_that_moved_over_0.15_angstrom": {"O2": [1.73, 7.94, 6.48], "O5": [10.46, 0.1, 7.73], "O6": [8.25, 1.67, 1.58], "O7": [5.25, 10.4, 2.3], "O9": [8.89, 3.69, 8.95], "O25": [2.1, 10.68, 7.55], "O28": [2.26, 2.74, 7.22], "O47": [1.7, 0.3, 4.51], "O50": [0.45, 2.67, 9.26], "O52": [10.03, 0.87, 4.22], "Sc78": [10.36, 2.7, -0.04], "Sc84": [1.79, 4.17, 9.32], "Sc94": [2.62, 9.18, 5.17], "Sc104": [0.37, 0.58, 6.03], "Cu106": [1.59, 12.1, 8.56]}}, {"charge": "+2", "unpaired_electrons": 1, "carriers": "on or beside the defect", "lowest_of_the_charges_tried_at_fermi_levels": "above 0.62 eV and below 2.18 eV", "formation_energy_in_r2scan_ev": -2.93, "correction_included_in_hse06_ev": 0.73, "bonds_of_the_added_Cu": "O at 1.85, O at 1.89, O at 1.99, O at 2.21 Å", "atoms_with_most_spin": [{"atom": "Cu106", "spin": 0.69}, {"atom": "O25", "spin": 0.12, "from_the_added_atom_angstrom": 2.0, "bonds": "Cu at 1.99, Sc at 2.06, Sc at 2.27, Sc at 2.34 Å"}], "unpaired_electrons_tried_in_either_method": [1], "starts": {"HSE06": 2, "r²SCAN": 18}, "largest_force_ev_per_angstrom": 0.037, "relaxed_positions_of_atoms_that_moved_over_0.15_angstrom": {"O2": [1.68, 7.82, 6.47], "O5": [10.49, 0.09, 7.73], "O6": [8.25, 1.67, 1.55], "O7": [5.24, 10.41, 2.27], "O9": [8.82, 3.68, 8.95], "O25": [2.07, 10.42, 7.31], "O28": [2.33, 2.75, 7.11], "O47": [1.69, 0.31, 4.46], "O50": [0.35, 2.72, 9.26], "O52": [10.02, 0.85, 4.2], "O63": [7.01, 10.13, 4.89], "Sc78": [10.33, 2.69, -0.06], "Sc104": [0.38, 0.55, 6.01], "Cu106": [1.7, 12.03, 8.43]}}, {"charge": "+1", "unpaired_electrons": 0, "carriers": "on or beside the defect", "lowest_of_the_charges_tried_at_fermi_levels": "above 2.18 eV and below 4.42 eV", "formation_energy_in_r2scan_ev": -1.56, "correction_included_in_hse06_ev": 0.27, "bonds_of_the_added_Cu": "O at 1.83, O at 1.89, O at 2.27, Sc at 2.86, Sc at 2.96 Å", "other_minima": [{"uncorrected_energy_over_this_in_hse06_ev": 0.23, "unpaired_electrons": 0}], "unpaired_electrons_tried_in_either_method": [0, 2], "starts": {"HSE06": 3, "r²SCAN": 19}, "largest_force_ev_per_angstrom": 0.019, "relaxed_positions_of_atoms_that_moved_over_0.15_angstrom": {"O5": [10.5, 0.08, 7.72], "O25": [2.1, 10.14, 7.18], "O47": [1.71, 0.31, 4.46], "O52": [10.04, 0.84, 4.21], "Sc104": [0.49, 0.55, 6.1], "Cu106": [2.07, 12.06, 8.38]}}, {"charge": "0", "unpaired_electrons": 1, "carriers": "on or beside the defect", "formation_energy_in_r2scan_ev": 2.29, "bonds_of_the_added_Cu": "O at 1.93, O at 2.11, O at 2.13, Sc at 3.02, Sc at 3.30 Å", "atoms_with_most_spin": [{"atom": "Cu106", "spin": 0.28}, {"atom": "Sc98", "spin": 0.24, "from_the_added_atom_angstrom": 3.0, "bonds": "O at 2.00, O at 2.07, O at 2.11, O at 2.12, O at 2.41, Cu at 3.02 Å"}], "unpaired_electrons_tried_in_either_method": [1], "starts": {"HSE06": 1, "r²SCAN": 20}, "largest_force_ev_per_angstrom": 0.023, "relaxed_positions_of_atoms_that_moved_over_0.15_angstrom": {"O5": [10.48, 0.1, 7.72], "O12": [4.01, 10.04, 10.36], "O25": [2.12, 10.12, 7.22], "O47": [1.74, 0.32, 4.49], "O52": [10.07, 0.88, 4.2], "Sc98": [5.52, 0.64, 9.18], "Sc104": [0.58, 0.61, 6.18], "Cu106": [2.64, 11.87, 8.28]}}, {"charge": "−1", "unpaired_electrons": 0, "carriers": "on or beside the defect", "lowest_of_the_charges_tried_at_fermi_levels": "above 4.42 eV", "formation_energy_in_r2scan_ev": 5.59, "correction_included_in_hse06_ev": -0.11, "bonds_of_the_added_Cu": "O at 2.06, O at 2.06, Sc at 2.55, Sc at 2.72, Sc at 3.44 Å", "unpaired_electrons_tried_in_either_method": [0], "starts": {"HSE06": 1, "r²SCAN": 20}, "largest_force_ev_per_angstrom": 0.02, "relaxed_positions_of_atoms_that_moved_over_0.15_angstrom": {"O5": [10.47, 0.11, 7.69], "O12": [3.99, 10.05, 10.37], "O20": [5.61, 2.63, 8.27], "O21": [4.91, 2.45, 5.45], "O25": [2.1, 10.12, 7.23], "O28": [2.35, 2.34, 6.35], "O30": [1.67, 0.31, 9.9], "O37": [6.97, 9.93, 10.85], "O47": [1.72, 0.31, 4.46], "O51": [6.16, 4.77, 5.98], "O52": [10.07, 0.9, 4.2], "Sc65": [-0.29, 10.41, 10.11], "Sc71": [3.26, 0.94, 0.22], "Sc95": [3.39, 1.54, 4.28], "Sc96": [4.0, 3.33, 7.05], "Sc98": [5.36, 0.74, 9.09], "Sc104": [0.62, 0.67, 6.17], "Cu106": [2.8, 11.82, 8.14]}}]}